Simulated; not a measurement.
{"formula": "Cu2Au2Zn7", "space_group": "C2/m", "property": "Mössbauer parameters", "of": {"nucleus": "197Au"}, "method": {"name": "r²SCAN", "program": "dft", "known_error": "Those of linear gold(I) were 11 to 38% too small, and those of square-planar gold(III) up to 1.9 mm/s off, most of all where the measured one is near zero."}, "notes": ["Spin–orbit coupling is left out, which can move the gradients at and beside Au. In our tests it moved some heavy elements' by next to nothing, and Bi's in Bi₂Se₃ by over half."], "values": {"sites": {"Au": {"isomer_shift_mm_per_s": null, "quadrupole_splitting_mm_per_s": 1.37, "Vzz_1e21_V_per_m2": 12.8, "asymmetry": 0.12, "Vzz_axis": "at 63° to its shortest bond (to Zn)"}}}, "structure": {"cell": {"a": 6.564, "b": 7.445, "c": 6.651, "beta": 101.97}, "sites": [["Cu", "4i", 0.3822, 0, 0.6344], ["Au", "4g", 0, 0.3068, 0], ["Zn", "2c", 0, 0, 0.5], ["Zn", "4i", 0.1472, 0, 0.8963], ["Zn", "8j", 0.2099, 0.309, 0.6818]], "relaxed_in": "r²SCAN", "starting_structure": "a calculated one from the Alexandria database"}, "ground_state": {"method": "r²SCAN", "program": "dft", "energy_above_hull_meV_per_atom": 13, "magnetic_order": "none"}, "notes_on_the_results": {"notes": ["The parameters are for atoms at rest. Velocities are for the γ ray of 77.3 keV. The splitting has the sign of eQVzz, for the ground level's tabulated quadrupole moment Q of +547 mb (Stone, IAEA, INDC(NDS)-0833, 2021).", "At Au the isomer shift comes out as +2.35 mm/s.", "By Löwdin's projections in the DFT code, Au's d orbitals hold 9.77 electrons, and dxy + dx²−y² − (dxz + dyz)/2 − dz² is −0.02, with z along the axis of Vzz. These counts move charge from anions to cations, so they compare only between sites with like neighbours, and to about 0.03 electron. A positive imbalance makes Vzz more positive, but uneven p orbitals, which aren't counted, often outweigh it.", "The isomer shift is against a source in Pt, from the density at the nucleus by a straight line that is fitted to the measured shifts of 12 sites. It misses those by nearly a fifth of their range, so the shift isn't given as a value."]}, "run_times": {"this_property": ["r²SCAN single point with electric field gradients (11 atoms, 1,200 k-points): 83 s on 4 vCPUs (Intel Xeon).", "r²SCAN single point with electric field gradients on a coarser k-mesh as a check (11 atoms, 600 k-points): 77 s on 4 vCPUs (Intel Xeon).", "r²SCAN single point (11 atoms, 600 k-points): 21 s on 16 vCPUs (AMD EPYC).", "Together these used 16 vCPU-minutes."]}}